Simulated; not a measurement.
{"formula": "SrCe2PN5", "space_group": "I4/mcm", "property": "Bader charges", "method": {"name": "r²SCAN, with Bader's analysis of the density", "program": "our DFT code", "known_error": "In our tests on over 100 crystals, our DFT code's and VASP's mean charges of an element differed by 0.01 e in the median, and by about 0.3 e at most, in perchlorates, where our DFT code's match a calculation with all the electrons."}, "notes": ["Sites are numbered by element in the order of the structure's list, and are given only where an element's atoms differ by 0.05 e or more.", "A Bader charge is not an oxidation state: in a salt it's usually smaller, and in an alloy it also counts how the atoms share the space.", "Our own script averages the atoms' charges, and gives any maximum of the density on a bond between two like atoms of a non-metal or metalloid to those atoms."], "values": {"mean_charges_e": {"Sr": 1.53, "Ce": 2.07, "P": 3.45, "N": -1.82}, "charges_of_unlike_sites_e": {"N1": -1.53, "N2": -1.9}, "mean_basin_volumes_Å3": {"Sr": 15.7, "Ce": 15.9, "P": 3.8, "N": 13.8}}, "structure": {"cell": {"a": 6.705, "c": 10.71}, "sites": [["Sr", "4a", 0, 0, 0.25], ["Ce", "8h", 0.1874, 0.6874, 0], ["P", "4b", 0, 0.5, 0.25], ["N", "4c", 0, 0, 0], ["N", "16l", 0.1323, 0.6323, 0.351]], "relaxed_in": "r²SCAN", "starting_structure": "a calculated one from the Alexandria database"}, "ground_state": {"method": "r²SCAN", "program": "our DFT code", "energy_above_hull_meV_per_atom": 0, "magnetic_order": "none"}, "notes_on_the_results": {"notes": ["The remaining notes are on the crystal's structure and ground state.", "At its size, the gap in r²SCAN is typically 20 to 40% too narrow, by our tests, and can be under half the real one."]}, "run_times": {"this_property": ["Our DFT code, r²SCAN single point with Bader charges (18 atoms, 200 k-points): 37 s on 4 vCPUs (AMD EPYC)."]}}